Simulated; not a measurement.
{"formula": "MgPd5Ga", "space_group": "P4/mmm", "property": "electric field gradients and quadrupole couplings", "method": {"name": "r²SCAN", "program": "our DFT code", "known_error": "In our tests on 74 crystals, 83 quadrupole couplings of various elements lay typically 10% from the measured ones, and within 25% four times in five, though small ones can be far off."}, "notes": ["The gradients are for atoms at rest. Vzz is the tensor's principal value of largest size. A coupling is the size of eQVzz/h, for the isotope's tabulated quadrupole moment Q (Stone, IAEA, INDC(NDS)-0833, 2021). A site's number counts its element's sites in the structure's order."], "caution": "Some of these results are doubtful; see the notes after them.", "structure": {"cell": {"a": 4.079, "c": 6.643}, "sites": [["Mg", "1a", 0, 0, 0], ["Pd", "1c", 0.5, 0.5, 0], ["Pd", "4i", 0, 0.5, 0.2818], ["Ga", "1d", 0.5, 0.5, 0.5]], "relaxed_in": "r²SCAN", "starting_structure": "a calculated one from the Alexandria database"}, "values": {"sites": {"Mg": {"Vzz_1e21_V_per_m2": 0.0}, "Pd1": {"Vzz_1e21_V_per_m2": -4.6, "asymmetry": 0.0, "isotope": "105Pd", "quadrupole_coupling_size_MHz": 73.4, "highest_NQR_line_MHz": 22.0}, "Pd2": {"Vzz_1e21_V_per_m2": -2.87, "asymmetry": 0.98, "isotope": "105Pd", "quadrupole_coupling_size_MHz": 45.9, "highest_NQR_line_MHz": 12.2}, "Ga": {"Vzz_1e21_V_per_m2": -0.47, "asymmetry": 0.0, "Vzz_axis": "along c", "isotope": "69Ga", "quadrupole_coupling_size_MHz": 1.93, "highest_NQR_line_MHz": 0.963}}}, "ground_state": {"method": "r²SCAN", "program": "our DFT code", "energy_above_hull_meV_per_atom": 76, "magnetic_order": "none"}, "notes_on_the_results": {"notes": ["By Löwdin's projections, Ga's p orbital along the axis of Vzz holds 0.76 electrons, and the two across it 0.70 each on average. These counts move charge from anions to cations, so they compare only between sites with like neighbours, and to about 0.03 electron. In our tests an imbalance of under 0.2 electron followed the gradient poorly.", "At Mg, Vzz is under 0.005 in size, and is counted as zero.", "The gradient at Pd1 and Pd2 is what is left of large parts that cancel. In our repeats of gradients over 0.3 × 10²¹ V/m² that passed our other checks, our DFT code's and VASP's sizes differed by over a quarter at 3 of 36 sites of Pd and 12 of 55 of Pt.", "At Pd1 and Pd2, a coarser mesh of k-points may change the gradient by up to a quarter, or by 0.04 × 10²¹ V/m² where it is small.", "Where the asymmetry is near 1, Vzz's sign and axis say little."]}, "run_times": {"this_property": ["Our DFT code, r²SCAN single point with electric field gradients (7 atoms, 3,528 k-points): 11 s on 16 vCPUs (AMD EPYC).", "Our DFT code, r²SCAN single point with electric field gradients (7 atoms, 1,690 k-points): 14 s on 4 vCPUs (AMD EPYC).", "Our DFT code, r²SCAN single point (7 atoms, 810 k-points): 10 s on 4 vCPUs (AMD EPYC).", "Together these used 4.5 vCPU-minutes."]}}